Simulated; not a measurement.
{"step": "TiBr2* → TiBr* + Br*", "face": "C54-TiSi₂(111)", "about": "Part of a network of reactions for the thermal atomic layer deposition of TiSi2 on itself. The slab was cut from the crystal at rev-vdW-DF2's lattice (a = 4.805, b = 8.267, c = 8.541 Å), and is 6.9 Å thick, with its lowest 42% of atoms held and Si outermost. In rev-vdW-DF2 it had the lowest surface energy of 26 endings of 9 low-index faces that aren't polar, each in its smallest cell, at chemical potentials midway between those of the film's equilibria with its two neighbouring solids. In rev-vdW-DF2's tests of this slab with Cl, CO and an adatom, a finer k-mesh than the energies' moved an energy of adsorption by up to 0.01 eV (1.1%), a wider cell (where the site was the same) by 0.006 eV (0.5%), and more held layers by 0.04 eV (3.5%), where the percentages are of those energies' mean size. The film is taken to be this form of the crystal, though it may grow in another, or be amorphous.", "method": "Plane-wave PAW DFT in our DFT code. rev-vdW-DF2 made the structures and vibrations, from starts that learned potentials proposed, and r²SCAN+rVV10, optB88-vdW and RPBE are single points on those structures. optB88-vdW is close kin to rev-vdW-DF2, so their agreement shows little, and RPBE has no dispersion, so it binds large fragments too weakly. A star marks what is adsorbed. Each fragment is alone in its cell on a clean face, where a film that grows is crowded and rough. Energies are electronic, with no zero-point energy unless they say so. The slab is Ti24Si48, with its lowest 30 atoms held, in a cell of 1.36 nm² by 22.5 Å, with a dipole correction. Its k-mesh is 2×2 shifted for structures and 3×3 for energies, which are extrapolated from a Gaussian smearing of 0.2 eV. Each energy had a search for lower electronic states. rev-vdW-DF2's also tested for a magnet, and the other methods have spin only where it found one. Wavenumbers are with the slab held still, so by the reduced mass the stretch of a bond to one of its atoms is too low, by up to about half where that atom is much the lighter. Reactants and products are each at their lowest found, and apart, from runs that aren't among those timed here. Atoms count as bonded within 1.22 times the sum of their covalent radii plus 0.1 Å, and hollows of different stacking aren't told apart.", "search": "The learned potential PET-MAD began 18 scans and 40 guesses with the bonds half made, and refined the lowest, which it also tried at 24 other places. Another learned potential climbed from 32 copies of the lowest tops. DFT tried 4 of the lowest paths, and a lower one may exist. Moves between sites and conformers are taken to be faster than the step. One calculator jumped between all these structures, which is the likely cause of any warning on its trajectory's energy.", "known_errors": ["Against 15 barriers of small molecules on Ru, Rh, Ir and NiAl, derived from measurements (three are those of functionals that match molecular beams, one of them RPBE), the mean absolute error was 0.41 eV (46% of the mean size) in rev-vdW-DF2, 0.50 (55%) in r²SCAN+rVV10, 0.35 (39%) in optB88-vdW and 0.16 (18%) in RPBE. On average rev-vdW-DF2 put the 7 from the gas 0.56 eV (77%) too low, the 5 splittings on the surface 0.29 eV (31%) too low and the 3 recombinations 0.28 eV (22%) too high. In rev-vdW-DF2, 29 differences between them of over 0.2 eV (0.87 on average) were 58% off, and 86% had the right sign. So rev-vdW-DF2 missed our pass mark (0.2 eV and 25%, with differences under 50% off and 85% right in sign). RPBE met it. Trends between faces are barely tested. No measured case had a halogen, a precursor or a large ligand, or was on Mo or a silicide.", "In all 26 whole reactions that were checked against tabulated enthalpies (of metal halides, carbonyls and RuO₄), all four methods put the way from the gaseous precursor to the film too far uphill, by a mean 1.6 to 1.9 eV a molecule (47% to 57% of the mean size). Their spread doesn't show this error, and how it's shared among the steps is unknown.", "A random 162 steps were searched again on PET-MAD alone, about three times as hard and from another seed. In rev-vdW-DF2 its top was over 0.1 eV lower (about 14% of a typical barrier) in 24, and that much higher in 11. Only 10 of the lower ones were converged saddles that lead to the products, and those were at most 0.5 eV lower.", "As a test of the program alone, VASP made r²SCAN+rVV10 single points on the same structures for 1099 steps of smaller fragments without spin. Its barriers differed from our DFT code's by a mean 0.004 eV (0.6% of their mean size), and by at most 0.03."], "outcome": "The top is a saddle that was converged on DFT's forces, with a negative curvature along its mode. DFT relaxations from its two sides gave the structures before and after it. Those could stop at 0.05 eV/Å, so either may be a shelf and no true minimum.", "top_above_the_reactants_eV": {"rev-vdW-DF2": 0.33, "r²SCAN+rVV10": 0.39, "optB88-vdW": 0.33, "RPBE": 0.28, "range": "0.11 eV, 33% of their mean size (0.06 eV without RPBE)"}, "reaction_energy_eV": {"rev-vdW-DF2": 0.16, "r²SCAN+rVV10": 0.17, "optB88-vdW": 0.17, "RPBE": 0.02, "range": "0.15 eV, 115% of their mean size (0.01 eV without RPBE)", "signs": "too near zero to tell"}, "rates": {"about": "By transition-state theory, at kT/h over the highest in free energy of the top and the two sides, with no tunnelling, diffusion or count of equivalent paths. Where two fragments meet, a constant is per site, and is to be multiplied by both coverages. The adsorbate's atoms vibrate harmonically on a rigid slab, with imaginary modes and those under 50 cm⁻¹ raised to that, which understates the entropy of what is loosely bound.", "°C": [200, 300, 400], "forward": {"rev-vdW-DF2_zero_point_change_to_the_top_eV": 0.0, "rev-vdW-DF2_prefactor_over_the_top_at_300_°C_per_s": "1.9e+12", "log10_rate_constant_per_s": {"rev-vdW-DF2": [8.8, 9.4, 9.8], "r²SCAN+rVV10": [8.2, 8.9, 9.4], "optB88-vdW": [8.7, 9.4, 9.8], "RPBE": [9.3, 9.8, 10.2], "range": [1.1, 0.9, 0.8], "range_without_RPBE": [0.6, 0.5, 0.4]}}, "backward": {"rev-vdW-DF2_zero_point_change_to_the_top_eV": -0.01, "rev-vdW-DF2_prefactor_over_the_top_at_300_°C_per_s": "2.3e+12", "log10_rate_constant_per_s": {"rev-vdW-DF2": [10.6, 10.9, 11.2], "r²SCAN+rVV10": [10.1, 10.5, 10.8], "optB88-vdW": [10.7, 11.0, 11.2], "RPBE": [9.7, 10.2, 10.5], "range": [1.0, 0.8, 0.7], "range_without_RPBE": [0.6, 0.5, 0.4]}}}, "in_rev-vdW-DF2": {"apart": {"TiBr2*": "Ti to 4 Si and 1 Ti; Br to 1 Ti", "TiBr*": "Ti to 4 Si and 2 Ti", "Br*": "Br to 1 Si and 1 Ti"}, "along_the_path": {"before": {"eV_against_the_top_on_the_structures_mesh": -0.34, "parting_Ti1–Br3_Å": 2.56, "bonded": "Ti to 4 Si and 1 Ti; Br to 1 Ti"}, "top": {"eV_against_the_top_on_the_structures_mesh": 0.0, "parting_Ti1–Br3_Å": 3.43, "bonded": "Ti to 4 Si and 2 Ti; Br to 1 Si and 1 Ti"}, "after": {"eV_against_the_top_on_the_structures_mesh": -0.15, "parting_Ti1–Br3_Å": 4.18, "bonded": "Ti to 4 Si and 2 Ti; Br to 1 Si and 1 Ti"}}, "at_the_top": {"bonds_to_the_slab_Å": {"Ti1–Si(s)": [2.59, 2.61, 2.73, 2.84], "Ti1–Ti(s)": [2.71, 3.4], "Br3–Ti(s)": [2.73], "Br3–Si(s)": [2.77]}, "own_bonds_Å": {"Ti1–Br2": 2.37}, "bader_charge_e": 0.2, "bader_charges_e": {"Ti1": 1.26, "Br2": -0.53, "Br3": -0.53}, "work_function_eV": {"clean": 4.68, "with_it": 5.15}, "d_band_centre_of_the_bonded_atoms_when_clean_eV": 1.1, "largest_move_of_a_slab_atom_Å": 0.18, "wavenumbers_cm-1": "69i 28 38 48 110 121 154 178 340", "structure_Å": "Ti1 0.00 0.00 0.76; Br2 0.47 0.19 3.07; Br3 -3.04 -1.21 1.79; Ti(s) -0.13 0.01 -1.94; Ti(s) 2.83 -0.68 -1.00; Si(s) -1.06 -2.20 -0.70; Si(s) 1.65 1.57 -0.48; Si(s) 1.22 -2.34 0.07; Si(s) -1.92 1.60 0.03; Ti(s) -3.05 -0.67 -0.89; Si(s) -4.75 -2.38 -0.04"}}, "run_times": ["a search for a fragment's poses with the learned potential PET-MAD (75 atoms): 353 s on 16 vCPUs (AMD EPYC).", "a search for a step's saddles with the learned potential PET-MAD (75 atoms): 609 s on 16 vCPUs (AMD EPYC).", "rev-vdW-DF2 search for a saddle and its ends in our DFT code, with the learned potential PET-MAD choosing the steps, 2 runs (75 atoms): 453 to 594 s each on 16 vCPUs (AMD EPYC).", "rev-vdW-DF2 relaxation of a slab in our DFT code (72 atoms): 25 s on 16 vCPUs (AMD EPYC).", "rev-vdW-DF2 single point on a slab in our DFT code, with a search for lower electronic states, 3 runs (72 to 75 atoms): 15 to 275 s each on 16 vCPUs (AMD EPYC).", "r²SCAN+rVV10 single point on a slab in our DFT code, with a search for lower electronic states, 2 runs (72 to 75 atoms): 68 to 127 s each on 16 vCPUs (AMD EPYC).", "optB88-vdW single point on a slab in our DFT code, with a search for lower electronic states, 2 runs (72 to 75 atoms): 23 to 34 s each on 16 vCPUs (AMD EPYC).", "RPBE single point on a slab in our DFT code, with a search for lower electronic states, 2 runs (72 to 75 atoms): 31 to 34 s each on 16 vCPUs (AMD EPYC).", "searches for saddles and their ends with a learned potential, and not DFT (75 atoms): 14 s on one shared H100.", "rev-vdW-DF2 force constants of an adsorbate by finite differences in our DFT code (75 atoms): 211 s on 16 vCPUs (AMD EPYC)."]}